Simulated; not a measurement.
{"formula": "Hf4CuAg", "space_group": "P4/mmm", "property": "electric field gradients and quadrupole couplings", "method": {"name": "r²SCAN", "program": "dft", "known_error": "In our tests on 74 crystals, 83 quadrupole couplings of various elements lay typically 10% from the measured ones, and within 25% four times in five, though small ones can be far off."}, "notes": ["The gradients are for atoms at rest. Vzz is the tensor's principal value of largest size. A coupling is the size of eQVzz/h, for the isotope's tabulated quadrupole moment Q (Stone, IAEA, INDC(NDS)-0833, 2021). A site's number counts its element's sites in the structure's order.", "Spin–orbit coupling is left out, which can move the gradients at and beside Hf. In our tests it moved some heavy elements' by next to nothing, and Bi's in Bi₂Se₃ by over half."], "caution": "Some of these results are doubtful; see the notes after them.", "structure": {"cell": {"a": 3.182, "c": 11.548}, "sites": [["Hf", "2g", 0, 0, 0.3283], ["Hf", "2h", 0.5, 0.5, 0.1494], ["Cu", "1a", 0, 0, 0], ["Ag", "1d", 0.5, 0.5, 0.5]], "relaxed_in": "r²SCAN", "starting_structure": "a calculated one from the Alexandria database"}, "values": {"sites": {"Hf1": {"Vzz_1e21_V_per_m2": 2.99, "asymmetry": 0.0, "isotope": "177Hf", "quadrupole_coupling_size_MHz": 244, "highest_NQR_line_MHz": 52.2}, "Hf2": {"Vzz_1e21_V_per_m2": null}, "Cu": {"Vzz_1e21_V_per_m2": -4.63, "asymmetry": 0.0, "Vzz_axis": "along c", "isotope": "63Cu", "quadrupole_coupling_size_MHz": 24.6, "highest_NQR_line_MHz": 12.3}, "Ag": {"Vzz_1e21_V_per_m2": -5.89, "asymmetry": 0.0}}}, "ground_state": {"method": "r²SCAN", "program": "dft", "energy_above_hull_meV_per_atom": 1, "magnetic_order": "none"}, "notes_on_the_results": {"notes": ["In 10²¹ V/m², Vzz comes out as +0.14 (asymmetry 0.00) at Hf2. That isn't given as a value, since it changes much with the k-points.", "By Löwdin's projections, Cu's d orbitals hold 9.66 electrons, and dxy + dx²−y² − (dxz + dyz)/2 − dz² is −0.02, with z along the axis of Vzz. These counts move charge from anions to cations, so they compare only between sites with like neighbours, and to about 0.03 electron. A positive imbalance makes Vzz more positive, but uneven p orbitals, which aren't counted, often outweigh it.", "At Hf1 and Ag, a coarser mesh of k-points may change the gradient by up to a quarter, or by 0.04 × 10²¹ V/m² where it is small."]}, "run_times": {"this_property": ["r²SCAN single point with electric field gradients (6 atoms, 3,240 k-points): 19 s on 16 vCPUs (AMD EPYC).", "r²SCAN single point with electric field gradients (6 atoms, 1,568 k-points): 38 s on 4 vCPUs (AMD EPYC).", "r²SCAN single point (6 atoms, 726 k-points): 31 s on 4 vCPUs (AMD EPYC).", "Together these used 9.7 vCPU-minutes."]}}